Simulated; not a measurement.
{"formula": "C6H7NS", "space_group": "Pc", "property": "orbital make-up of the electronic states", "method": {"name": "r²SCAN+rVV10, with Löwdin's projections of the states", "program": "our DFT code", "known_error": "In our tests on 61 crystals, our DFT code and VASP agreed within 0.05 eV on a centre and 1 point on a share nine times in ten, but another choice of orbitals often changes a share by 10 to 60% of itself, and typically moves a centre by 0.1 eV, or by 0.3 for an early metal's d and 0.7 for a metal's p."}, "notes": ["Our DFT code projects the states on free atoms' orbitals, made orthogonal by Löwdin's method, and our own script averages over energy, so counts and shares are approximate.", "A shell's centre is the mean energy of the middle 80% of its filled states, over all its element's atoms, and its marks are the means around their 10% and 90% points. Its count includes its share of the bonds, so a formally empty shell has one too.", "Energies are from the valence-band top, and states are counted down to −12 eV. A shell may have gaps between its marks, so its centre is a mean and needn't be a level. Weight in a distant band can pull a mark far out, and the centre too.", "The shares of the highest filled and the lowest empty state are means over any states that are degenerate with them. Those within 0.3 eV can differ, since a flatter band nearby can outweigh that state.", "The rest of the states lies in shells that aren't named, such as most elements' outer s, or in no orbital, as between the atoms.", "The remaining notes are on the crystal's structure and ground state.", "In a crystal of molecules, the gap in r²SCAN+rVV10 was typically 35 to 45% narrower than by G₀W₀ in our tests."], "caution": "Some of these results are doubtful; see the notes after them.", "values": {"filled_shells": {"C 2p": {"electrons_per_atom": 2.8, "centre_eV": -5.19, "lower_mark_eV": -9.8, "upper_mark_eV": -1.6}, "H 1s": {"electrons_per_atom": 0.6, "centre_eV": -6.98, "lower_mark_eV": -10.1, "upper_mark_eV": -3.6}, "N 2p": {"electrons_per_atom": 3.8, "centre_eV": -8.32, "lower_mark_eV": -9.7, "upper_mark_eV": -4.4}, "S 3p": {"electrons_per_atom": 4.5, "centre_eV": -1.58, "lower_mark_eV": -5.1, "upper_mark_eV": -0.2}}, "shares_within_0.3_eV_of_the_valence_band_top_percent": {"S 3p": 58, "C 2p": 35, "N 2p": 4, "H 1s": 2, "the rest": 2}, "shares_within_0.3_eV_of_the_conduction_band_bottom_percent": {"C 2p": 85, "H 1s": 2, "S 3p": 1, "the rest": 12}, "shares_of_the_highest_filled_state_percent": {"S 3p": 58, "C 2p": 35, "N 2p": 4, "H 1s": 1, "the rest": 2}, "shares_of_the_lowest_empty_state_percent": {"C 2p": 84, "H 1s": 2, "S 3p": 1, "the rest": 13}}, "structure": {"cell": {"a": 7.101, "b": 5.887, "c": 7.346, "beta": 105.24}, "sites": [["C", "2a", 0, 0.0612, 0], ["C", "2a", 0.0396, 0.4242, 0.8631], ["C", "2a", 0.1225, 0.2402, 0.9777], ["C", "2a", 0.7225, 0.2541, 0.8033], ["C", "2a", 0.8016, 0.068, 0.9135], ["C", "2a", 0.8405, 0.4321, 0.7766], ["H", "2a", 0.06, 0.0831, 0.5879], ["H", "2a", 0.1318, 0.4367, 0.3416], ["H", "2a", 0.458, 0.1159, 0.6493], ["H", "2a", 0.466, 0.4119, 0.6509], ["H", "2a", 0.4492, 0.2621, 0.8431], ["H", "2a", 0.7077, 0.0706, 0.4319], ["H", "2a", 0.779, 0.4231, 0.1898], ["N", "2a", 0.5124, 0.2629, 0.7263], ["S", "2a", 0.3732, 0.2348, 0.0926]], "relaxed_in": "r²SCAN+rVV10", "starting_structure": "a measured one from the Crystallography Open Database"}, "ground_state": {"method": "r²SCAN+rVV10", "program": "our DFT code", "energy_above_hull_meV_per_atom": 145, "magnetic_order": "none"}, "notes_on_the_results": {"notes": ["What a shell has below the lowest energy that is counted, as in the 2s bands of N, O and F, is left out, so its count can be short. That limit may run through a band here, so the marks and centres of H 1s may depend on it.", "The remaining notes are on the crystal's structure and ground state.", "Its volume ends 5% smaller than in the measured structure from which it began. The calculation leaves out thermal and zero-point expansion.", "Another structure of this formula, in space group P2_1/c, made of separate C₆H₇NS molecules whose atoms are bonded differently, lies 8 meV per atom below the crystal."]}, "run_times": {"this_property": ["Our DFT code, r²SCAN+rVV10 single point with density of states (30 atoms, 80 k-points, 640-point k-mesh for the density of states): 46 s on 16 vCPUs (AMD EPYC)."]}}